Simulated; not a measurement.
{"formula": "CaNi2O4", "space_group": "C2/c", "property": "dielectric response", "method": {"name": "r²SCAN+U (U = 2.4 eV on Ni) finite displacements for the vibrations and the Born charges, by forces and Berry phases, and HSE06 perturbation theory for the electronic permittivity, at 0 K, in its magnetic order and averaged over that order's domains", "program": "dft", "known_error": "In our tests of this method on magnetic insulators in which HSE06 gave a value, most of them with a U, the electronic permittivity was typically 5% from the measured one (12 crystals, whose mean errors reached 10%), and the static one typically 7% (15, many measured at room temperature, whose mean errors reached 21%)."}, "notes": ["Perturbation theory here doesn't take r²SCAN with spin, so the electronic permittivity is HSE06's, on the same structure.", "The indices and the reflectance, at normal incidence, hold well below the gap and above the vibrations, and the polarisability is by Clausius and Mossotti's relation. A single permittivity is a mean over directions, and the single index and the reflectance follow from the mean electronic permittivity. The principal indices are listed lowest first, and the birefringence is their spread.", "Tensors have x along a and y in the plane of a and b, and a Born tensor is that of the atom at its site's listed position, with a row for each direction of the field. An element's sites are numbered in the structure's order.", "The listed frequencies are harmonic, at Γ and transverse, with each degenerate set given once. Stability away from Γ wasn't calculated.", "The remaining notes are on the crystal's structure and ground state.", "In our tests on oxides, the gap in r²SCAN with a U missed measured ones by 0.5 eV on average, and was about as often too wide as too narrow.", "r²SCAN+U can choose the wrong magnetic order, or give one to a crystal that really has none."], "caution": "Some of these results are doubtful; see the notes after them.", "values": {"static_permittivity": 14.9, "electronic_permittivity": 5.72, "ionic_permittivity": 9.2, "refractive_index": 2.39, "principal_refractive_indices": [2.259, 2.365, 2.543], "birefringence": 0.283, "reflectance_below_the_gap": 0.168, "electronic_polarisability_Å3_per_formula_unit": 11.3, "static_permittivity_tensor": [[18.6, 0, -2.9], [0, 11.7, 0], [-2.9, 0, 14.6]], "electronic_permittivity_tensor": [[5.12, 0, 0.08], [0, 6.46, 0], [0.08, 0, 5.58]], "born_charges_e": [{"site": "Ca", "mean": 2.63, "tensor": [[2.66, 0, -0.16], [0, 2.68, 0], [0.04, 0, 2.54]]}, {"site": "Ni1", "mean": 2.27, "tensor": [[1.99, 0.98, -0.58], [0.79, 2.51, -1.26], [-0.38, -0.75, 2.3]]}, {"site": "Ni2", "mean": 2.33, "tensor": [[2.29, 0.6, 0.61], [0.93, 2.25, 1.13], [0.33, 1.25, 2.47]]}, {"site": "O1", "mean": -1.76, "tensor": [[-1.93, -0.28, 0.02], [-0.44, -1.95, -0.02], [0, 0.3, -1.41]]}, {"site": "O2", "mean": -1.85, "tensor": [[-1.54, -0.11, 0.05], [-0.11, -1.76, -0.52], [0, -0.21, -2.24]]}], "infrared_active_frequencies_cm-1": [119, 150, 183, 187, 192, 201, 212, 216, 225, 268, 341, 349, 369, 385, 392, 433, 488, 501, 610, 620, 630, 641, 658, 672], "permittivity_that_each_adds": [3.26, 0.43, 0.24, 0.13, 1.69, 0.2, 0.15, 0.03, 0.31, 0.8, 0.0, 0.13, 0.07, 0.04, 0.02, 0.0, 0.4, 0.52, 0.2, 0.18, 0.24, 0.01, 0.09, 0.1], "other_optical_frequencies_cm-1": [151, 163, 189, 256, 273, 294, 296, 432, 442, 517, 526, 560, 578, 622, 670], "highest_polar_longitudinal_frequency_cm-1": 709}, "structure": {"cell": {"a": 7.713, "b": 8.817, "c": 5.886, "beta": 129.21}, "sites": [["Ca", "4e", 0, 0.3872, 0.25], ["Ni", "4a", 0, 0, 0], ["Ni", "4c", 0.25, 0.25, 0], ["O", "8f", 0.0158, 0.2125, 0.0001], ["O", "8f", 0.2338, 0.0368, 0.9062]], "relaxed_in": "r²SCAN+U (U = 2.4 eV on Ni)", "starting_structure": "a calculated one from the Materials Project"}, "ground_state": {"method": "r²SCAN+U", "program": "dft", "energy_above_hull_meV_per_atom": 83, "magnetic_order": "antiferromagnetic"}, "notes_on_the_results": {"notes": ["Of the 9.20 that the ions add to the mean permittivity, 3.26 comes from the vibration at 119 cm⁻¹ (kinetic energy 49% Ca, 26% O and 25% Ni), 1.69 from that at 192 cm⁻¹ (44% O, 42% Ni and 14% Ca) and 0.80 from that at 268 cm⁻¹ (62% O, 20% Ca and 18% Ni). The polar vibrations' mean frequency, weighted by what each adds and taken over inverse squares, is 164 cm⁻¹.", "The lowest optical vibration's kinetic energy is 49% Ca, 26% O and 25% Ni, and the highest one's 86% O and 13% Ni.", "Where the gap without exact exchange is narrow or closed, as it is here, HSE06's electronic permittivity can be far off.", "The structure's symmetry forbids piezoelectricity.", "For comparison, the crystal was relaxed again and calculated wholly in PBEsol, with a U of 6.2 eV on Ni. Its volume there is 0.5% smaller. Its gap on the k-mesh is then 0.74 eV. That gives a mean electronic permittivity of 7.66 and a static one of 16.8, with the lowest vibration at 111 cm⁻¹. That relaxation, and any run in PBEsol with phonons or Berry phases, count in this record's times, but not in its values.", "The remaining notes are on the crystal's structure and ground state.", "The crystal's relaxation began in space group P-1 with 14 atoms in the primitive cell, and ended within 0.03 Å of the higher symmetry of space group C2/c.", "Another structure of this formula, one from the Materials Project in space group Pnma, lies 74 meV per atom below the crystal."]}, "run_times": {"this_property": ["r²SCAN+U finite-difference Γ-point phonons with their ground state (14 atoms, 180 k-points, spin-polarised): 17 min on 16 vCPUs (Intel Xeon).", "r²SCAN+U single point with Berry-phase polarisation, 43 runs (14 atoms, 7×7×7 k-mesh, spin-polarised): 30 s to 2.3 min each on 16 vCPUs (Intel Xeon), summing to 48 min.", "HSE06 single point (14 atoms, 4×4×4 k-mesh, spin-polarised): 16 min on 16 vCPUs (Intel Xeon).", "HSE06 DFPT permittivity and Born charges with their ground state (14 atoms, 4×4×4 k-mesh, further k-points of its own for the field's response, spin-polarised): 8.5 min on 32 vCPUs (Intel Xeon).", "PBEsol+U single point, 4 runs (14 atoms, spin-polarised): from 12 s (48 k-points, light settings) to 22 s (4×4×4 k-mesh) on 4 vCPUs (Intel Xeon), summing to 66 s.", "PBEsol+U single point, 2 runs (14 atoms, spin-polarised): 26 s (384 k-points) and 26 s (294 k-points) on 16 vCPUs (Intel Xeon).", "PBEsol+U search for the lowest filling of the orbitals, 2 runs (14 atoms, 3×3×3 k-mesh, spin-polarised, light settings): 16 to 18 s each on 4 vCPUs (Intel Xeon).", "PBEsol+U relaxation (14 atoms, 5×5×5 k-mesh, spin-polarised, 7 steps): 39 s on 16 vCPUs (Intel Xeon).", "PBEsol+U single point with band energies, 3 runs (14 atoms, 294 k-points, spin-polarised): from 24 s (bands at 15 k-points) to 50 s (bands at 423 k-points) on 16 vCPUs (Intel Xeon), summing to 2.0 min.", "PBEsol+U DFPT Γ-point phonons, permittivity and Born charges with their ground state (14 atoms, 180 k-points, further k-points of its own for the field's response, spin-polarised): 5.8 min on 16 vCPUs (Intel Xeon).", "Together these used 29 vCPU-hours."]}}